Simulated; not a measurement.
{"formula": "La3AgFe4O12", "space_group": "Pm", "property": "Bader charges", "method": {"name": "r²SCAN+U (U = 2.5 eV on Fe), with Bader's analysis of the density", "program": "our DFT code", "known_error": "In our tests on over 100 crystals, our DFT code's and VASP's mean charges of an element differed by 0.01 e in the median, and by about 0.3 e at most, in perchlorates, where our DFT code's match a calculation with all the electrons."}, "notes": ["Sites are numbered by element in the order of the structure's list, and are given only where an element's atoms differ by 0.05 e or more.", "A Bader charge is not an oxidation state: in a salt it's usually smaller, and in an alloy it also counts how the atoms share the space.", "Our own script averages the atoms' charges, and gives any maximum of the density on a bond between two like atoms of a non-metal or metalloid to those atoms.", "Electrons between the atoms, as in an electride, count as an atom's unless the density has a maximum there.", "The remaining notes are on the crystal's structure and ground state.", "r²SCAN+U can choose the wrong magnetic order, or give one to a crystal that really has none."], "caution": "The crystal's structure or ground state is in some doubt; see the notes after the results.", "values": {"mean_charges_e": {"Ag": 0.7, "La": 2.17, "Fe": 1.93, "O": -1.24}, "charges_of_unlike_sites_e": {"O1": -1.21, "O2": -1.23, "O3": -1.25, "O4": -1.26, "O5": -1.21, "O6": -1.28, "O7": -1.24, "O8": -1.26}, "mean_basin_volumes_Å3": {"Ag": 16.9, "La": 17.1, "Fe": 7.0, "O": 11.5}}, "structure": {"cell": {"a": 5.466, "b": 7.767, "c": 5.517, "beta": 89.45}, "sites": [["Ag", "1a", 0.0078, 0, 0.0077], ["La", "1a", 0.4984, 0, 0.4958], ["La", "1b", 0.0266, 0.5, 0.9984], ["La", "1b", 0.5218, 0.5, 0.4993], ["Fe", "2c", 0.01, 0.2434, 0.5065], ["Fe", "2c", 0.5144, 0.2431, -0.0019], ["O", "1a", 0.0052, 0, 0.5709], ["O", "1a", 0.5341, 0, 0.9364], ["O", "1b", 0.0211, 0.5, 0.4398], ["O", "1b", 0.4945, 0.5, 0.0587], ["O", "2c", 0.2512, 0.2201, 0.2448], ["O", "2c", 0.2816, 0.283, 0.7327], ["O", "2c", 0.7344, 0.2339, 0.2806], ["O", "2c", 0.7739, 0.2988, 0.7627]], "relaxed_in": "r²SCAN+U (U = 2.5 eV on Fe)", "starting_structure": "a calculated one from the Alexandria database"}, "ground_state": {"method": "r²SCAN+U", "program": "our DFT code", "energy_above_hull_meV_per_atom": 58, "magnetic_order": "antiferromagnetic"}, "notes_on_the_results": {"notes": ["The remaining notes are on the crystal's structure and ground state.", "The ground state's Fermi level lies about 0.3 eV below a gap of about 1.3 eV, with 4 holes between them for every 40 atoms.", "The crystal comes out as a metal with its U, which suits insulators: a U favours moments, and an order of charges or orbitals that would open a gap can be missed."]}, "run_times": {"this_property": ["Our DFT code, r²SCAN+U single point with Bader charges (40 atoms, 225 k-points, spin-polarised): 4.4 min on 16 vCPUs (AMD EPYC)."]}}